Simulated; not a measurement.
{"formula": "MgZnSe2", "space_group": "P-4m2", "property": "Raman spectrum", "method": {"name": "harmonic modes at Γ, from force constants by displacements in r²SCAN+rVV10, and Born charges and Raman tensors by perturbation theory in r²SCAN, with Placzek's formula for a powder's areas at 532 nm and 300 K, off resonance", "program": "The DFT code, with our own scripts for the modes, their symmetries and their areas", "known_error": "In our tests on 40 insulators, half of 110 measured Raman lines were met within 1.4%, and nine in ten within 7%; the line of largest area was the one that is measured strongest in 8 of 10 crystals (whose spectra we took from memory), and no efficiency was set against a measured one."}, "notes": ["Strongest means of largest area. Widths aren't calculated, and a narrow line may stand taller.", "Only a few kinds of bond are examined in naming a mode's motion, so it may also stretch others.", "The remaining notes are on the crystal's structure and ground state.", "The gap in r²SCAN+rVV10 is typically 20 to 30% too narrow, by our tests."], "caution": "Some of these results are doubtful; see the notes after them.", "structure": {"cell": {"a": 4.08, "c": 5.817}, "sites": [["Mg", "1a", 0, 0, 0], ["Zn", "1c", 0.5, 0.5, 0.5], ["Se", "2g", 0, 0.5, 0.2629]], "relaxed_in": "r²SCAN+rVV10", "starting_structure": "an ordered model of a disordered alloy, made by putting other elements into a structure from the Materials Project or the Crystallography Open Database and relaxing it with the learned potential PET-OMat"}, "values": {"lines_allowed_by_symmetry": 6, "strongest_line_cm-1": 74, "strongest_line_percent_of_area": 73, "strongest_line_efficiency_1e-9_per_cm_per_sr": 58, "total_efficiency_1e-9_per_cm_per_sr": 78, "lines": [{"frequency_cm-1": 74, "symmetry": "E", "area_percent_of_strongest": 100, "kinetic_energy_and_motion": "Se 58%, Zn 27%, Mg 15%"}, {"frequency_cm-1": 186, "symmetry": "A1", "area_percent_of_strongest": 14, "kinetic_energy_and_motion": "Se 100%"}, {"frequency_cm-1": 198, "symmetry": "E", "area_percent_of_strongest": 4, "kinetic_energy_and_motion": "Se 54%, Zn 46%; stretches Zn–Se"}, {"frequency_cm-1": 199, "symmetry": "B2", "area_percent_of_strongest": 1, "kinetic_energy_and_motion": "Zn 72%, Se 28%; stretches Zn–Se"}, {"frequency_cm-1": 285, "symmetry": "E", "area_percent_of_strongest": 14, "kinetic_energy_and_motion": "Mg 75%, Se 25%; stretches Mg–Se"}, {"frequency_cm-1": 311, "symmetry": "B2", "area_percent_of_strongest": 2, "kinetic_energy_and_motion": "Mg 90%; stretches Mg–Se"}], "optical_modes_by_where_symmetry_allows_them": {"Raman": "A1", "Raman and infrared": "2B2 + 3E"}, "mean_electronic_permittivity": 5.22}, "ground_state": {"method": "r²SCAN+rVV10", "program": "dft", "energy_above_hull_meV_per_atom": 30, "magnetic_order": "none"}, "notes_on_the_results": {"notes": ["With a least direct gap of only 2.43 eV in r²SCAN+rVV10, the Raman strengths are rough, and in our test a gap of 1.2 eV gave ZnO the wrong strongest line. They grow fast as a gap narrows, so any error in the gap shows in them, and a laser of 2.33 eV that is near the real gap, or above it, gives other strengths, by resonance.", "Polar modes are given at their transverse frequencies, with only the Raman area that is scattered within about 15 cm⁻¹ of those. Their longitudinal and oblique waves scatter at other frequencies, up to 351 cm⁻¹, and are left out of the lines, the total and the shares.", "A separate calculation of its harmonic spectrum, by frozen waves, found no imaginary mode at its own wavevectors.", "The remaining notes are on the crystal's structure and ground state.", "Another structure of this formula, one from Alexandria in space group Pna2_1, lies 6 meV per atom below the crystal."]}, "run_times": {"this_property": ["r²SCAN+rVV10 finite-difference Γ-point phonons with their ground state (4 atoms, 150 k-points): 28 s on 4 vCPUs (AMD EPYC).", "r²SCAN DFPT permittivity and Born charges with their ground state (4 atoms, 150 k-points, further k-points of its own for the field's response): 29 s on 4 vCPUs (AMD EPYC).", "r²SCAN DFPT Raman tensors and χ⁽²⁾ with their ground state (4 atoms, 144 k-points, 384-point k-mesh for the density and further k-points of its own for the field's response): 75 s on 16 vCPUs (AMD EPYC).", "Together these used 24 vCPU-minutes."]}}